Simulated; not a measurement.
{"formula": "Au2ZrSn", "space_group": "P4/mmm", "property": "Mössbauer parameters", "of": {"nucleus": "197Au"}, "method": {"name": "r²SCAN", "program": "dft", "known_error": "Those of linear gold(I) were 11 to 38% too small, and those of square-planar gold(III) up to 1.9 mm/s off, most of all where the measured one is near zero."}, "notes": ["Spin–orbit coupling is left out, which can move the gradients at and beside Au and Sn. In our tests it moved some heavy elements' by next to nothing, and Bi's in Bi₂Se₃ by over half.", "The line was fitted to shifts from −1.47 to +2.45 mm/s, so one outside that range may be further off."], "structure": {"cell": {"a": 4.255, "c": 4.349}, "sites": [["Au", "2e", 0, 0.5, 0.5], ["Zr", "1a", 0, 0, 0], ["Sn", "1c", 0.5, 0.5, 0]], "relaxed_in": "r²SCAN", "starting_structure": "a calculated one from the Alexandria database"}, "values": {"sites": {"Au": {"isomer_shift_mm_per_s": null, "quadrupole_splitting_mm_per_s": 0.77, "Vzz_1e21_V_per_m2": 6.83, "asymmetry": 0.65, "Vzz_axis": "at right angles to c"}}}, "ground_state": {"method": "r²SCAN", "program": "dft", "energy_above_hull_meV_per_atom": 92, "magnetic_order": "none"}, "notes_on_the_results": {"notes": ["The parameters are for atoms at rest. Velocities are for the γ ray of 77.3 keV. The splitting has the sign of eQVzz, for the ground level's tabulated quadrupole moment Q of +547 mb (Stone, IAEA, INDC(NDS)-0833, 2021).", "At Au the isomer shift comes out as +2.67 mm/s.", "By Löwdin's projections in the DFT code, Au's d orbitals hold 9.64 electrons, and dxy + dx²−y² − (dxz + dyz)/2 − dz² is −0.06, with z along the axis of Vzz. These counts move charge from anions to cations, so they compare only between sites with like neighbours, and to about 0.03 electron. A positive imbalance makes Vzz more positive, but uneven p orbitals, which aren't counted, often outweigh it.", "The isomer shift is against a source in Pt, from the density at the nucleus by a straight line that is fitted to the measured shifts of 12 sites. It misses those by nearly a fifth of their range, so the shift isn't given as a value."]}, "run_times": {"this_property": ["r²SCAN single point with electric field gradients (4 atoms, 12,168 k-points): 2.2 min on 4 vCPUs (Intel Xeon).", "r²SCAN single point with electric field gradients on a coarser k-mesh as a check (4 atoms, 5,096 k-points): 63 s on 4 vCPUs (Intel Xeon).", "r²SCAN single point (4 atoms, 2,560 k-points): 20 s on 4 vCPUs (AMD EPYC).", "Together these used 15 vCPU-minutes."]}}